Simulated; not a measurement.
{"fragment": "SiH2Cl2", "formula": "SiH2Cl2", "face": "Ti₅Si₃(0001)", "about": "Part of a network of reactions for the thermal atomic layer deposition of Ti5Si3 on itself. The slab was cut from the crystal at rev-vdW-DF2's lattice (a = 7.444, c = 5.105 Å), and is 7.7 Å thick, with its lowest 53% of atoms held and Si and Ti outermost. In rev-vdW-DF2 it had the lowest surface energy of 13 endings of 3 low-index faces that aren't polar, each in its smallest cell, at chemical potentials midway between those of the film's equilibria with its two neighbouring solids. It's a magnet in rev-vdW-DF2, with up to 0.3 μB on an atom, and the learned potentials that proposed its structures take no spin. In rev-vdW-DF2's tests of this slab with Cl, CO and an adatom, a finer k-mesh than the energies' moved an energy of adsorption by up to 0.005 eV (0.2%), and more held layers by 0.08 eV (3.8%), where the percentages are of those energies' mean size. The moments lie in the slab's held underside, and the calculated crystal has none. They vary by a few μB a cell with the method and the k-mesh, at little cost in energy. r²SCAN+rVV10 would make the clean slab a stronger magnet, and 10 meV an atom lower than without spin, but that state isn't used.", "method": "Plane-wave PAW DFT. rev-vdW-DF2 made the structures and vibrations, from starts that learned potentials proposed, and r²SCAN+rVV10, optB88-vdW and RPBE are single points on those structures. optB88-vdW is close kin to rev-vdW-DF2, so their agreement shows little, and RPBE has no dispersion, so it binds large fragments too weakly. A star marks what is adsorbed. Each fragment is alone in its cell on a clean face, where a film that grows is crowded and rough. Energies are electronic, with no zero-point energy unless they say so. The slab is Ti54Si36, with its lowest 48 atoms held, in a cell of 1.44 nm² by 25 Å, with a dipole correction. Its k-mesh is 2×2 shifted for structures and 3×3 shifted for energies, which are extrapolated from a Gaussian smearing of 0.2 eV. Each energy had a search for lower electronic states. rev-vdW-DF2's also tested for a magnet, and the other methods have spin only where it found one. Free molecules and solids were relaxed in rev-vdW-DF2 too, in cells and meshes of their own, and each method has one cutoff for them and the slab. Atoms count as bonded within 1.22 times the sum of their covalent radii plus 0.1 Å, and hollows of different stacking aren't told apart. Wavenumbers are with the slab held still, so by the reduced mass the stretch of a bond to one of its atoms is too low, by up to about half where that atom is much the lighter.", "search": "The learned potential PET-MAD relaxed 112 starts, which were made by bringing the free molecule down onto the face, and as that could put its centre on the slab, 48 more that were docked. It then tried 64 changes to the lowest. Another learned potential relaxed 144 more starts. DFT relaxed 2 of the proposed structures.", "known_errors": ["Against 9 binding energies of H, O and small molecules on Ru, Rh and Ir, derived from measurements, the mean absolute error was 0.33 eV (29% of the mean size) in rev-vdW-DF2, 0.49 (43%) in r²SCAN+rVV10, 0.33 (29%) in optB88-vdW and 0.29 (25%) in RPBE. In rev-vdW-DF2, all of them were too strong. RPBE's error is mostly that of NH₃ and two alkanes, which it binds too weakly or not at all. In rev-vdW-DF2, 7 differences between them of over 0.2 eV (0.61 on average) were 25% off, and 100% had the right sign. So rev-vdW-DF2 missed our pass mark (0.2 eV and 25%, with differences under 50% off and 85% right in sign). Trends between faces are barely tested. No measured case had a halogen, a precursor or a large ligand, or was on Mo or a compound.", "A random 75 early fragments were searched again, about three times as hard and from another seed. In rev-vdW-DF2 that found a state over 0.1 eV lower (3% of a mean formation energy) in 6 of them, by at most 0.8 eV. The larger ones among them had had about 50 to 65 starts on PET-MAD, where later ones have 112."], "first_starts_that_became_something_else_on_PET-MAD": {"SiH2Cl* + Cl*": 37, "SiHCl2* + H*": 12, "SiH2* + 2 Cl*": 1}, "adsorption_energy_eV": {"reaction": "SiH2Cl2(g) → SiH2Cl2*", "rev-vdW-DF2": -2.7, "r²SCAN+rVV10": -2.83, "optB88-vdW": -2.6, "RPBE": -1.68, "range": "1.15 eV, 47% of their mean size (0.23 eV without RPBE)", "signs": "agree"}, "formation_energy_eV": {"reaction": "2 HCl(g) + SiH4(g) → SiH2Cl2* + 2 H2(g)", "rev-vdW-DF2": -4.29, "r²SCAN+rVV10": -4.5, "optB88-vdW": -4.25, "RPBE": -3.1, "range": "1.40 eV, 35% of their mean size (0.25 eV without RPBE)", "signs": "agree"}, "desorption": {"about": "Whole, by detailed balance with an ideal gas, assuming that every collision sticks with no barrier, on 15 sites a nm². It may react sooner. The adsorbate's atoms vibrate harmonically on a rigid slab, with imaginary modes and those under 50 cm⁻¹ raised to that, which understates the entropy of what is loosely bound.", "°C": [200, 300, 400], "rev-vdW-DF2_zero_point_change_on_adsorbing_eV": -0.01, "free_energy_of_adsorption_at_10_Pa_eV": {"rev-vdW-DF2": [-1.39, -1.13, -0.86], "r²SCAN+rVV10": [-1.53, -1.26, -1.0], "optB88-vdW": [-1.3, -1.03, -0.77], "RPBE": [-0.38, -0.11, 0.16]}, "log10_rate_constant_per_s": {"rev-vdW-DF2": [-10.9, -6.0, -2.6], "r²SCAN+rVV10": [-12.4, -7.3, -3.7], "optB88-vdW": [-9.9, -5.2, -1.9], "RPBE": [-0.1, 2.9, 5.0], "range": [12.3, 10.2, 8.7], "range_without_RPBE": [2.5, 2.1, 1.8]}}, "in_rev-vdW-DF2": {"bonded": "Cl to 1 Ti; Si to 3 Ti; H to 1 Ti (×2)", "bonds_to_the_slab_Å": {"Cl1–Ti(s)": [2.47], "Si2–Ti(s)": [2.52, 2.52, 2.95], "H3–Ti(s)": [1.86], "H4–Ti(s)": [1.86]}, "own_bonds_Å": {"Cl1–Si2": 2.27, "Si2–H3": 1.64, "Si2–H4": 1.64, "Si2–Cl5": 2.09}, "bader_charge_e": -1.07, "bader_charges_e": {"Cl1": -0.7, "Si2": 1.56, "H3": -0.6, "H4": -0.6, "Cl5": -0.73}, "work_function_eV": {"clean": 4.54, "with_it": 5.0}, "d_band_centre_of_the_bonded_atoms_when_clean_eV": 0.95, "moment_of_the_cell_μB": {"clean": 2.07, "with_it": 0.07}, "largest_move_of_a_slab_atom_Å": 0.21, "wavenumbers_cm-1": "58 80 99 144 189 222 277 311 509 558 569 1337 1377 1402 1407", "structure_Å": "Cl1 0.00 0.00 2.47; Si2 1.87 -1.08 1.77; H3 1.21 -2.58 1.65; H4 2.84 0.24 1.65; Cl5 2.68 -1.55 3.65; Ti(s) -0.17 0.10 0.01; Ti(s) 1.43 -2.60 -0.19; Ti(s) 2.97 0.06 -0.19"}, "doubts": ["Some of these results are doubtful; see the notes after them."], "notes_on_the_results": {"doubts": ["It has no spin in r²SCAN+rVV10, which would make the slab a stronger magnet. Its energy includes rev-vdW-DF2's change with spin less the clean slab's, of -0.01 eV.", "It had the program's warning on its electronic state: unconfirmed state.", "In DFT 1 of its 2 starts didn't stay whole, and the lowest of those became SiH2Cl* + Cl*, so this minimum may be a high and short-lived one, whose energy is no guide to how strongly the face binds it."]}, "run_times": ["a search for a fragment's poses with the learned potential PET-MAD (95 atoms): 859 s on 16 vCPUs (AMD EPYC).", "relaxations with a learned potential, and not DFT (95 atoms): 20 s on one shared H100.", "rev-vdW-DF2 relaxation of a slab, 3 runs (90 to 95 atoms): 360 to 928 s each on 16 vCPUs (AMD EPYC, Intel Xeon).", "rev-vdW-DF2 single point on a slab, with a search for lower electronic states, 5 runs (90 to 95 atoms): 38 to 9,352 s each on 16 vCPUs (AMD EPYC, Intel Xeon).", "r²SCAN+rVV10 single point on a slab, with a search for lower electronic states, 2 runs (90 to 95 atoms): 215 to 334 s each on 16 vCPUs (Intel Xeon).", "optB88-vdW single point on a slab, with a search for lower electronic states, 2 runs (90 to 95 atoms): 889 to 2,583 s each on 16 vCPUs (AMD EPYC, Intel Xeon).", "RPBE single point on a slab, with a search for lower electronic states, 2 runs (90 to 95 atoms): 823 to 1,175 s each on 16 vCPUs (AMD EPYC).", "rev-vdW-DF2 force constants of an adsorbate by finite differences in the DFT code (95 atoms): 2,404 s on 16 vCPUs (Intel Xeon)."]}